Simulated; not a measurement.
{"formula": "Ni4RhPt", "space_group": "P4/mmm", "property": "Bader charges", "method": {"name": "r²SCAN, with Bader's analysis of the density", "program": "our DFT code", "known_error": "In our tests on over 100 crystals, our DFT code's and VASP's mean charges of an element differed by 0.01 e in the median, and by about 0.3 e at most, in perchlorates, where our DFT code's match a calculation with all the electrons."}, "notes": ["Sites are numbered by element in the order of the structure's list, and are given only where an element's atoms differ by 0.05 e or more.", "A Bader charge is not an oxidation state: in a salt it's usually smaller, and in an alloy it also counts how the atoms share the space.", "Our own script averages the atoms' charges, and gives any maximum of the density on a bond between two like atoms of a non-metal or metalloid to those atoms.", "Electrons between the atoms, as in an electride, count as an atom's unless the density has a maximum there.", "The values leave out spin–orbit coupling.", "The remaining notes are on the crystal's structure and ground state.", "The magnetic orders were compared without spin–orbit coupling, which is strong on Rh, and can change which is lowest.", "r²SCAN can give a metal moments that are too large, or that the real one lacks, and can choose the wrong order."], "values": {"mean_charges_e": {"Ni": 0.15, "Rh": -0.19, "Pt": -0.4}, "charges_of_unlike_sites_e": {"Ni1": 0.2, "Ni2": 0.1}, "mean_basin_volumes_Å3": {"Ni": 10.6, "Rh": 14.3, "Pt": 15.7}}, "structure": {"cell": {"a": 2.622, "c": 10.556}, "sites": [["Ni", "2g", 0, 0, 0.3245], ["Ni", "2h", 0.5, 0.5, 0.17], ["Rh", "1a", 0, 0, 0], ["Pt", "1d", 0.5, 0.5, 0.5]], "relaxed_in": "r²SCAN", "starting_structure": "a calculated one from the Alexandria database"}, "ground_state": {"method": "r²SCAN", "program": "our DFT code", "energy_above_hull_meV_per_atom": 54, "magnetic_order": "ferromagnetic"}, "run_times": {"this_property": ["Our DFT code, r²SCAN single point with Bader charges (6 atoms, 1,352 k-points, spin-polarised): 72 s on 4 vCPUs (Intel Xeon)."]}}